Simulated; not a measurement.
{"formula": "Li3GaSiO5", "space_group": "Pna2_1", "property": "electric field gradients and quadrupole couplings", "method": {"name": "r²SCAN", "program": "dft", "known_error": "In our tests on 74 crystals, 83 quadrupole couplings of various elements lay typically 10% from the measured ones, and within 25% four times in five, though small ones can be far off."}, "notes": ["The gradients are for atoms at rest. Vzz is the tensor's principal value of largest size. A coupling is the size of eQVzz/h, for the isotope's tabulated quadrupole moment Q (Stone, IAEA, INDC(NDS)-0833, 2021). A site's number counts its element's sites in the structure's order.", "The remaining notes are on the crystal's structure and ground state.", "The gap in r²SCAN is typically 20 to 30% too narrow, by our tests."], "caution": "Some of these results are doubtful; see the notes after them.", "values": {"sites": {"Li1": {"Vzz_1e21_V_per_m2": 0.131, "asymmetry": 0.51, "isotope": "7Li", "quadrupole_coupling_size_MHz": 0.127, "highest_NQR_line_MHz": 0.066}, "Li2": {"Vzz_1e21_V_per_m2": 0.125, "asymmetry": 0.98, "isotope": "7Li", "quadrupole_coupling_size_MHz": 0.121, "highest_NQR_line_MHz": 0.069}, "Li3": {"Vzz_1e21_V_per_m2": -0.156, "asymmetry": 0.23, "isotope": "7Li", "quadrupole_coupling_size_MHz": 0.151, "highest_NQR_line_MHz": 0.076}, "Ga": {"Vzz_1e21_V_per_m2": -3.11, "asymmetry": 0.43, "Vzz_axis": "at 26° to its shortest bond (to O)", "isotope": "69Ga", "quadrupole_coupling_size_MHz": 12.8, "highest_NQR_line_MHz": 6.61}, "Si": {"Vzz_1e21_V_per_m2": -3.49, "asymmetry": 0.86}, "O1": {"Vzz_1e21_V_per_m2": 4.44, "asymmetry": 0.17, "isotope": "17O", "quadrupole_coupling_size_MHz": 2.75, "highest_NQR_line_MHz": 0.82}, "O2": {"Vzz_1e21_V_per_m2": 7.01, "asymmetry": 0.9, "isotope": "17O", "quadrupole_coupling_size_MHz": 4.34, "highest_NQR_line_MHz": 1.17}, "O3": {"Vzz_1e21_V_per_m2": 6.92, "asymmetry": 0.66, "isotope": "17O", "quadrupole_coupling_size_MHz": 4.28, "highest_NQR_line_MHz": 1.2}, "O4": {"Vzz_1e21_V_per_m2": 4.48, "asymmetry": 0.14, "isotope": "17O", "quadrupole_coupling_size_MHz": 2.77, "highest_NQR_line_MHz": 0.828}, "O5": {"Vzz_1e21_V_per_m2": 6.15, "asymmetry": 0.92, "isotope": "17O", "quadrupole_coupling_size_MHz": 3.81, "highest_NQR_line_MHz": 1.02}}}, "structure": {"cell": {"a": 5.376, "b": 15.544, "c": 4.846}, "sites": [["Li", "4a", 0.1647, 0.0053, 0], ["Li", "4a", 0.167, 0.593, 0.0032], ["Li", "4a", 0.1776, 0.1952, 0.0035], ["Ga", "4a", 0.1684, 0.8009, 0.0049], ["Si", "4a", 0.1665, 0.4024, 0.9997], ["O", "4a", 0.119, 0.6015, 0.4017], ["O", "4a", 0.1597, 0.2034, 0.4076], ["O", "4a", 0.1821, 0.3949, 0.3427], ["O", "4a", 0.1838, 0.9859, 0.3994], ["O", "4a", 0.1867, 0.8132, 0.3876]], "relaxed_in": "r²SCAN", "starting_structure": "a calculated one from the Materials Project"}, "ground_state": {"method": "r²SCAN", "program": "dft", "energy_above_hull_meV_per_atom": 0, "magnetic_order": "none"}, "notes_on_the_results": {"notes": ["By Löwdin's projections, Ga's p orbital along the axis of Vzz holds 0.44 electrons, and the two across it 0.43 each on average. These counts move charge from anions to cations, so they compare only between sites with like neighbours, and to about 0.03 electron. In our tests an imbalance of under 0.2 electron followed the gradient poorly.", "Where the asymmetry is near 1, Vzz's sign and axis say little."]}, "run_times": {"this_property": ["r²SCAN single point with electric field gradients (40 atoms, 100 k-points): 12 s on 16 vCPUs (AMD EPYC).", "r²SCAN single point (40 atoms, 100 k-points): 23 s on 16 vCPUs (AMD EPYC).", "Together these used 9.3 vCPU-minutes."]}}